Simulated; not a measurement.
{"formula": "Cs2NaFeCl6", "space_group": "Fm-3m", "property": "the optical frequencies, with the atoms that move in each", "method": {"name": "lattice dynamics at Γ, starting from the crystal as relaxed in HSE06+D3", "program": "our DFT code", "as_run": ["Our DFT code calculated the vibrations at Γ by perturbation theory in HSE06+D3, for the relaxed crystal, in its magnetic order and averaged over that order's domains. The force constants come from a coarser k-mesh than usual, on which soft polar vibrations come out too soft."], "in_general": "The harmonic frequencies at the zone centre of the primitive cell are calculated in the ground state's own method and magnetic order, for a metal or an insulator. They leave out the longitudinal shift, anharmonicity and the rest of the zone, so they can't show that a crystal is stable. Against 15 or more crystals' measurements, r²SCAN's and HSE06's highest frequency was typically 2 or 3% off, more if soft. Our DFT code gives the force constants, or VASP the forces on displaced atoms, from which our own scripts take them. The scripts impose the crystal's symmetry and the acoustic sum rule, and find the modes."}, "caution": "Some of these results are doubtful; see the notes after them.", "values": {"lowest_optical_vibration_at_Γ_in_cm⁻¹": null, "highest_vibration_at_Γ_without_the_longitudinal_shift_in_cm⁻¹": null}, "structure": {"cell": {"a": 10.241}, "sites": [["Cs", "8c", 0.25, 0.25, 0.25], ["Na", "4a", 0, 0, 0], ["Fe", "4b", 0.5, 0.5, 0.5], ["Cl", "24e", 0.2673, 0, 0]], "relaxed_in": "HSE06+D3", "starting_structure": "a measured one from the Crystallography Open Database"}, "notes_on_the_results": {"notes": ["Our DFT code calculated the vibrations at Γ by perturbation theory in HSE06+D3, for the relaxed crystal, in its magnetic order and averaged over that order's domains. The force constants come from a coarser k-mesh than usual, on which soft polar vibrations come out too soft.", "This tool's values are printed only as calculated, and are too unsure to count as results. It has a soft vibration that may be polar, which may need a finer k-mesh than is used for a cell of this size.", "Optical vibrations at Γ in cm⁻¹, each with the element that has the largest share of its kinetic energy: 55 (×3, 99% Cs), 55 (×3, 100% Cl), 72 (×3, 52% Cs), 111 (×3, 100% Cl), 134 (×3, 48% Na), 163 (×3, 99% Cl), 187 (×2, 100% Cl), 199 (×3, 42% Na), 264 (×3, 61% Cl), 303 (100% Cl). In a polar crystal these are the transverse frequencies.", "Each element's frequency in cm⁻¹, if one of its atoms moved in every primitive cell, all in step, with the other atoms held, as a root mean square over sites and directions: Cs 55, Na 160, Fe 203 and Cl 162. The root mean square of all the frequencies at Γ, with the three acoustic ones as zero, is 152 cm⁻¹."]}, "run_times": {"this_calculation": ["Our DFT code, HSE06+D3 DFPT Γ-point phonons with their ground state (20 atoms, 8 k-points, spin-polarised): 32 min on 32 vCPUs (AMD EPYC)."]}}